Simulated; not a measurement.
{"formula": "K3Y3NpS8", "space_group": "R-3m", "property": "magnetic ordering temperature, exchange couplings and magnons", "method": {"name": "r²SCAN+rVV10 fit to collinear orders' energies, with a classical Monte Carlo", "program": "The DFT code and UppASD 6.0.2", "known_error": "Our tests had too few crystals with such spins to give its error."}, "notes": ["These values belong to the calculated collinear order, which may well not be the real one, and another order would have others.", "The couplings are from the energies of collinear orders, with the relaxed crystal held. 6 runs were made, in cells of up to 30 atoms. The k-meshes have 12 to 16 points.", "The Curie–Weiss temperature is much rougher than an ordering temperature, and can have the wrong sign where couplings compete.", "With the same couplings, quantum spins S would have mean-field and Curie–Weiss temperatures (S + 1)/S times as large as these classical ones.", "The remaining notes are on the crystal's structure and ground state.", "A partly filled 5f shell has several states in r²SCAN, and a calculation can end in one that is up to 0.1 eV per atom above the lowest, with another gap and another ranking of the magnetic orders.", "The ground state's moments on neptunium are the spins alone, without the orbital moments that spin–orbit coupling brings. The real moments on neptunium, and their order, may be quite different, or they may vanish.", "r²SCAN puts the filled 5f levels of neptunium too high and the empty ones too low, so the real gap may be much wider than r²SCAN's.", "r²SCAN+rVV10 can choose the wrong magnetic order, or give one to a crystal that really has none."], "caution": "Some of these results are doubtful; see the notes after them.", "structure": {"cell": {"a": 7.998, "c": 22.107}, "sites": [["K", "9d", 0.5, 0, 0.5], ["Y", "9e", 0.5, 0, 0], ["Np", "3a", 0, 0, 0], ["S", "6c", 0, 0, 0.2658], ["S", "18h", 0.1642, 0.8358, 0.0667]], "relaxed_in": "r²SCAN+rVV10", "starting_structure": "a calculated one from the Alexandria database"}, "values": {"neel_temperature_K": null}, "ground_state": {"method": "r²SCAN+rVV10", "program": "dft", "energy_above_hull_meV_per_atom": 26, "magnetic_order": "antiferromagnetic"}, "notes_on_the_results": {"notes": ["Because of the f moments of Np, none of the figures below is given as a value.", "They are fitted to E = −Σ J e·e over pairs of unit vectors, so a positive J favours parallel spins. There are 2 couplings, out to 8.7 Å, which take in those of longer bonds. The fit misses the energies by 0.00 meV per spin, where those energies span 1.3 meV per spin. The spins are Np 3.0 μB, by the orders' net moments. Spin–orbit coupling is left out, and the functional describes the f moments of Np badly, so what follows may be far from the truth.", "The chief couplings in meV, each with the first atom's number of such neighbours and how their spins lie: Np–Np −0.29 (6 at 8.00 Å, 67% opposed), +0.02 (6 at 8.70 Å, 33% opposed).", "All of one atom's couplings add up to: Np +0.63 meV. In such a sum each counts as positive where it favours this order. In the model, parallel spins lie 1.1 meV per spin above this order, with the structure held.", "Cooled in UppASD, the model ends in a spiral or canted state, 0.12 meV per spin below this order. That gain is 27.9% of the cooled state's energy. In that state the Np–Np pairs at 8.00 Å that are parallel in this order have a mean cosine of −0.50, and the Np–Np pairs at 8.00 Å that are opposed in this order have a mean cosine of −0.50.", "In a classical Monte Carlo (UppASD) the cooled state orders at 1.0 K, against 3.4 K in mean field. That state isn't the collinear order that was calculated. In one direction the order has next to no stiffness, so the Monte Carlo's figure depends much on the shape of the sample that was simulated, and isn't given as a value. The Curie–Weiss temperature is −6.2 K for these classical spins.", "The remaining notes are on the crystal's structure and ground state.", "The spins lie 8.0 Å or more apart and hardly couple, so they would be paramagnetic at all but the lowest temperatures."]}, "run_times": {"this_property": ["r²SCAN+rVV10 single point, 6 runs (30 atoms, spin-polarised): from 33 s (16 k-points) to 65 s (12 k-points) on 16 vCPUs, summing to 4.9 min.", "UppASD, classical Heisenberg Monte Carlo temperature scan with the model's ground state (2 spins and 12 couplings per cell, supercells of some thousands of spins): 56 s on 16 vCPUs (AMD EPYC).", "Together these used 93 vCPU-minutes."]}}